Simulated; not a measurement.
{"formula": "HfMnSb2", "space_group": "P-3m1", "property": "dilute substitutional solute", "of": {"solute": "Cu"}, "method": {"name": "r²SCAN supercell, relaxed in a fixed cell and corrected for its strain", "program": "dft", "known_error": "In pure non-magnetic metals, plain r²SCAN missed 22 measured heats of solution by 0.13 eV on average and up to 0.5, 32 changes of volume by 0.6 Å³ and up to 3.8, with transition metals' the worst, and 18 bindings with a vacancy by 0.07 eV and up to 0.2, and all three heats at saturation were 0.3 to 0.7 eV too high; no compound was checked; no magnet was checked in this functional."}, "notes": ["One atom of Cu took the place of one of Mn or Hf or Sb in a ferromagnetic supercell of 48 atoms that repeats every 10.4 Å, and the atoms were relaxed in the fixed cell. Each of three unlike sites was calculated.", "The values leave out spin–orbit coupling.", "The remaining notes are on the crystal's structure and ground state.", "r²SCAN can give a metal moments that are too large, or that the real one lacks, and can choose the wrong order."], "structure": {"cell": {"a": 4.076, "c": 6.513}, "sites": [["Hf", "1a", 0, 0, 0], ["Mn", "1b", 0, 0, 0.5], ["Sb", "2d", "1/3", "2/3", 0.2636]], "relaxed_in": "r²SCAN", "starting_structure": "a calculated one from the Materials Cloud three-dimensional crystals database, as copied in the data set Massive Atomic Diversity"}, "values": {"replaces": "Mn", "heat_of_solution_from_its_element_eV": 0.46, "chemical_potential_of_the_replaced_atom_for_that_heat_from_its_element_eV": -0.35, "heat_of_solution_at_saturation_eV": 0.47, "change_of_volume_Å3_per_solute_atom": -5.5}, "ground_state": {"method": "r²SCAN", "program": "dft", "energy_above_hull_meV_per_atom": 0, "magnetic_order": "ferromagnetic"}, "notes_on_the_results": {"notes": ["Its heat of solution on Mn is 0.46 eV, counted from fcc Cu (space group Fm-3m). That is for the growth of the host that favours the solute most, with a chemical potential, counted from the element at 0 K, of −0.35 eV for Mn, in equilibrium with solid MnSb from the Materials Project and solid Hf₅Sb₉ from the Materials Project. The heat would be 1.13 eV on Hf and 1.90 eV on Sb, in the growth that favours each. So those differences needn't be site preferences. The Cu prefers the site of Mn to that of Hf by 0.68 eV where the host is grown poorest in Mn or Hf, and the site of Mn to that of Hf by 0.78 eV where it is poorest in Sb. At saturation the heat on Mn is 0.47 eV, with chemical potentials, counted from the elements at 0 K, of 0.00 eV for Cu and −0.34 eV for Mn, in equilibrium with elemental Cu, solid MnSb from the Materials Project and solid Hf₄CuSb₇ (structure by analogy). That heat depends on how stable solid Hf₄CuSb₇ really is, for which only a predicted structure was used. The higher the heat at saturation, the less dissolves.", "With the Cu on Mn, relaxing moves the nearest atoms: 6 Sb by 0.03 Å inwards; 2 Hf by 0.04 Å inwards. The Cu stays on the site, and as nearest neighbours has 6 Sb at 2.78 Å and 2 Hf at 3.22 Å. By the cell's stress and the host's bulk modulus, each atom of Cu would shrink the crystal by 5.5 Å³, or 24% of a mean atom's volume. The Cu has next to no moment. It changes the crystal's net moment by −4.36 μB.", "On Hf the Cu would change the volume by −8.1 Å³, has a moment of 0.11 μB against the host's, and has 6 Sb at 2.83 Å and 2 Mn at 3.11 Å. On Sb it would change the volume by −9.3 Å³, has next to no moment, and has 3 Hf at 2.75 Å and 3 Mn at 2.75 Å.", "No site between the atoms was calculated. Each cell was relaxed again after the Cu had been pushed 0.3 Å off its place, so that no symmetry could hold it. That gained no more than 0.02 eV. A lower form may still have been missed. Zero-point motion and the entropy of vibrations are left out."]}, "run_times": {"this_property": ["Choice of a supercell: 3 s on 16 vCPUs (Intel Xeon).", "r²SCAN single point, 12 runs (spin-polarised): from 32 s (4 atoms, 1,344 k-points) to 3.3 min (48 atoms, 112 k-points) on 16 vCPUs, summing to 15 min.", "r²SCAN relaxation in a fixed cell, 9 runs (48 atoms, 3×3×3 k-mesh, spin-polarised): from 49 s (4 steps) to 4.6 min (5 steps) on 16 vCPUs, summing to 24 min.", "Together these used 11 vCPU-hours.", "Its runs, timed or not, include those on the perfect crystal, but not any shared ones behind its elements' energies and its competing phases."]}}